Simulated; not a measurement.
{"formula": "ZnInGeAs3", "space_group": "Cm", "property": "point defect", "of": {"defect": "Zn on In's site"}, "method": {"name": "r²SCAN+rVV10 supercell at one k-point, searched from several starting structures in PBEsol, corrected for its size, and set against HSE06's band edges", "program": "VASP 6.6.1, with our DFT code for the band edges and the permittivity, and pydefect 0.10.1 for the correction", "known_error": "This sort of defect wasn't checked systematically, but donors' levels deeper than 0.1 eV were 0.4 eV from measured ones on average, and anion vacancies' 0.6 eV; formation energies were 0.5 eV off for Schottky and Frenkel pairs, nearly all in halides, and a like calculation of neutral oxygen vacancies was 0.8 eV off; those tests had no host whose gap r²SCAN closes."}, "notes": ["Charges from +1 to −1 were calculated, in a supercell of 48 atoms whose images lie 10.0 Å apart. There, at one mean-value k-point, away from Γ, VASP relaxed eight defect structures with PBEsol, and then, with r²SCAN+rVV10, the best at each charge that the defect held. A relaxation stops, often at its first step in the second functional, once it is predicted to gain under 4 meV more in the first or 8 meV in the second, and that gain is counted. One that runs out of steps may have up to 50 meV left. The size correction (after Kumagai and Oba) uses a static permittivity of 14.4 to 15.1 by axis, from our DFT code's perturbation theory with r²SCAN. That functional gives this crystal next to no gap, so the permittivity is a rough one, from a coarse k-mesh that avoids the points of high symmetry."], "caution": "Some of these results are doubtful; see the notes after them.", "structure": {"cell": {"a": 13.531, "b": 4.082, "c": 5.804, "beta": 115.29}, "sites": [["Zn", "2a", 0, 0, 0], ["In", "2a", 0.3321, 0, 0.3172], ["Ge", "2a", 0.662, 0, 0.6373], ["As", "2a", 0.1545, 0, 0.8793], ["As", "2a", 0.5065, 0, 0.229], ["As", "2a", 0.8328, 0, 0.5982]], "relaxed_in": "r²SCAN+rVV10", "starting_structure": "a calculated one from the Alexandria database"}, "values": {"host_band_gap_eV": 0.3, "stable_charges": [0, -1], "transition_levels": [{"charges": "0/-1", "above_valence_band_eV": 0.05, "below_conduction_band_eV": 0.26, "kind": "shallow acceptor"}], "formation_energy_with_fermi_level_at_valence_band_top_eV": {"0": 0.17, "-1": 0.22}, "formation_energy_with_fermi_level_in_mid_gap_eV": 0.06, "growth_for_these_energies": {"favours_the_defect": "most", "chemical_potentials_from_elements_at_0_K_eV": {"Zn": -0.2, "In": -0.52}, "in_equilibrium_with": ["the phases into which the crystal would decompose, in its place", "solid InAs from the Materials Project", "solid Zn₃As₂ from the Materials Project", "solid ZnAs₂ from the Materials Project"]}, "opposite_growth": {"chemical_potentials_from_elements_at_0_K_eV": {"Zn": -0.64, "In": -0.61}, "in_equilibrium_with": ["the phases into which the crystal would decompose, in its place", "solid InAs from the Materials Project", "solid ZnGeAs₂ from the Materials Project", "solid GeAs from the Materials Project"], "adds_to_formation_energy_eV": 0.35}}, "ground_state": {"method": "r²SCAN+rVV10", "program": "our DFT code", "energy_above_hull_meV_per_atom": 26, "magnetic_order": "none"}, "notes_on_the_results": {"notes": ["Aligned by the mean electrostatic potential, HSE06's valence-band top lies 0.17 eV below r²SCAN+rVV10's, and its conduction-band bottom 0.14 eV above r²SCAN+rVV10's, whose gap is 0.00 eV with the supercell's settings. Since its bands meet or nearly do, r²SCAN+rVV10's edges needn't be the same states as HSE06's, so whatever rests on them is rough. Unless it is said below, a deep level stays put while those edges move, so its depth changes by that edge's shift.", "The level (0/−1) is shallow: no deeper state of its hole was found by a search that began in PBEsol, and a hydrogen-like model with a calculated band mass of 0.72 free-electron masses binds it by roughly 0.046 eV.", "At a charge of −1, it has 4 As at 2.45 to 2.48 Å, where In had 4 As at 2.61 to 2.65 Å.", "These energies put the crystal 26 meV per atom above its competing phases of other formulas, which is within the functional's error, so it is taken as level with them, which narrows the chemical potentials' range or fixes them.", "With the Fermi level less than 0.09 eV below the conduction-band bottom its energy is below zero, so it would form until it had pushed the Fermi level back.", "With so narrow a gap in r²SCAN the bands are far from parabolic, so the band mass is rough, and so is a shallow level's depth. Only the nearest neighbours are listed, so longer bonds may be left out.", "The remaining notes are on the crystal's structure and ground state.", "The ground state's bands, in r²SCAN+rVV10, touch or overlap only slightly, and that functional can close a real gap."]}, "run_times": {"this_property": ["Our DFT code, r²SCAN single point, 2 runs (6 atoms): 9 s (64 k-points) and 33 s (576 k-points) on 4 vCPUs.", "Our DFT code, r²SCAN single point with band energies, 2 runs (6 atoms, 320 k-points): 16 s (bands at 414 k-points) and 26 s (bands at 1,353 k-points) on 16 vCPUs (AMD EPYC).", "Our DFT code, r²SCAN single point with band energies, 2 runs (6 atoms): 9 s (135 k-points, bands at 4 k-points) and 12 s (320 k-points, bands at 15 k-points) on 4 vCPUs (AMD EPYC).", "Our DFT code, HSE06 single point with band energies, 4 runs (6 atoms, 135 k-points): from 96 s (bands at 4 k-points) to 2.7 min (bands at 6 k-points) on 16 vCPUs (AMD EPYC), summing to 9.1 min.", "Our DFT code, r²SCAN DFPT permittivity and Born charges with their ground state (6 atoms, 72 k-points): 81 s on 16 vCPUs (AMD EPYC).", "Our DFT code, r²SCAN DFPT Γ-point phonons with their ground state (6 atoms, 72 k-points): 6.0 min on 16 vCPUs (AMD EPYC).", "pydefect, finite-size charge corrections, 7 runs: 2 to 3 s each on 4 vCPUs (AMD EPYC), summing to 15 s.", "Its runs, timed or not, include those on the perfect crystal, and any on an element, but not those behind its hull of competing phases."]}}